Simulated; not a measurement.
{"material": "amorphous SiO₂/largely crystalline HfO₂ with an oxide layer of 50% Tm and 50% Y", "family": "dipole layers between amorphous silica and largely crystalline hafnia", "design": {"dopant": "Y", "codopant": "Tm", "share": 50}, "added_cations_1e14_per_cm2": {"Tm": 3.63, "Y": 3.63}, "method": "Learned potentials made this structure. NEP89 quenched the two films, and PET-MAD relaxed them, and then, with every mass set to 25 u, melted the middle of the stack at 5000 K, held it at 3200 K for 4.5 ps, cooled it to 1400 K in 9 ps and then to 100 K, and relaxed it. r²SCAN in our DFT code at 500 eV (PAW, Γ point, dipole correction) then relaxed it for up to 12 steps, towards 0.12 eV/Å. Atoms tagged 0 stayed where the potentials put them, and those tagged 2 moved as one body. The undoped stacks' and crystalline oxides' values were calculated beforehand in our DFT code, with the same PAW files. A threshold shift is the vacuum step of a blank, which is the same stack with a layer of HfO₂, less this stack's. The learned potential is poor for open 4f shells, so it melted Lu in place of Tm, and only the DFT relaxation tells the two apart. There Tm is trivalent, with its 4f electrons held in the core, so their levels are left out of the gap.", "check_against_measurements": "This method missed its check: for six elements, differences between mean shifts were 0.32 V off, where 0.25 was allowed and predicting no change gives 0.44. That supports a large change's direction, and not its size. The other quantities are unchecked. No measured shift was compared for Tm. Measured with Y alone, in other stacks: −0.14 V for 0.1 nm of its oxide, and −0.22 V for 0.7 nm (Zheng et al., IEEE Transactions on Electron Devices, 2022).", "limits": "There is no silicon channel, gate metal or fixed charge, and the layer was put at the interface by hand. The potentials have no explicit long-range electrostatics. PET-MAD's energies favour large dipoles more than r²SCAN's do, so it probably exaggerates differences between layers. The slab's free faces can set its gap. The melt's height is fixed by an assumed volume for each oxide, which the added thickness mostly repeats.", "note": "This is one small glass. Its step scatters from glass to glass by 0.6 to 1.2 V, depending on the layer, so only the mean of many is a prediction. A state's shares are as our DFT code divides it among the atoms, and another division would give other shares.", "caution": "Some of these results are doubtful; see the notes after them.", "zero_of_the_shifts": "The blank only adds HfO₂ to HfO₂, which should shift nothing, yet its vacuum step lies 0.26 ± 0.05 V from that of the stack with no layer, for an unknown cause. So the zero of these shifts is unsure by about that much, and those from the blank were mostly more negative than the measured ones.", "threshold_shift_of_all_cells_V": {"mean": -0.305, "standard_error": 0.077, "cells": 127, "mean_from_the_stack_with_no_layer": -0.043}, "r2SCAN": {"vacuum_step_hafnia_less_silica_eV": -0.503, "slab_gap_eV": 4.422, "highest_filled_state_shares": {"Si": 0.0, "O": 0.95, "Hf": 0.04, "Tm": 0.0, "Y": 0.0}, "lowest_empty_state_shares": {"Si": 0.06, "O": 0.51, "Hf": 0.13, "Tm": 0.16, "Y": 0.14}, "threshold_shift_V": -0.118, "largest_force_left_eV_per_angstrom": 0.3, "dopants": {"Tm": {"effective_coordination_number": 5.31, "oxygen_bond_angstrom": 2.225, "share_of_its_oxygens_on_Si": 0.5, "share_of_its_oxygens_on_Hf": 0.5}, "Y": {"effective_coordination_number": 5.1, "oxygen_bond_angstrom": 2.223, "share_of_its_oxygens_on_Si": 0.6, "share_of_its_oxygens_on_Hf": 0.45}}, "Si_O_Si_bridges": 41, "oxygens_on_one_Si": 14, "O_O_bonds": 0}, "structure_from_the_learned_potentials": {"cell_angstrom": [10.5, 10.5, 29.0], "elements": "Si O O Si Si O O O O Si O O O Si O Si O Si O O O O Si O Si Si Si Si O O Si O O O Si Si Si Si O O O O Si O O O Si O O O O O O O O Si O O O O O O O O O Si O Si O Si O Si O O O Hf O O Hf O Hf Hf Hf O O Hf Hf O Hf O O O Hf O Hf O O O O O Hf Hf O O Hf O Hf O O O O O O Hf Hf O O Hf O O O O O Hf O Hf O O O Hf O Hf O O O Hf Hf O O Hf O O O O Tm Tm O Y O O Tm O O Tm Y Y O Y O O O O O O", "tags": "01111010111010101101110001110011001101001000010100111111110111100010000121221121212121122221121111212221221111211112212212112222221221121211212111111111111111111111", "positions_angstrom": [[6.169, 8.598, 8.486], [2.251, 8.79, 10.59], [9.595, 3.148, 9.792], [8.258, 7.176, 12.336], [8.836, 2.326, 11.001], [3.147, 6.063, 6.726], [3.742, 3.751, 11.6], [7.966, 6.501, 5.983], [5.616, 7.979, 9.91], [0.512, 5.933, 16.447], [7.156, 0.24, 12.148], [3.481, 0.656, 8.146], [4.003, 4.892, 14.015], [1.668, 5.991, 7.417], [6.718, 7.84, 12.476], [1.436, 3.488, 6.117], [3.206, 0.056, 12.408], [4.265, 0.735, 13.441], [7.749, 8.847, 8.677], [0.374, 0.506, 13.676], [5.342, 1.044, 10.171], [0.546, 6.896, 11.139], [9.06, 3.06, 6.463], [9.16, 4.525, 7.107], [2.323, 1.757, 8.334], [2.357, 3.236, 10.953], [4.07, 5.098, 12.407], [1.192, 7.758, 9.922], [2.502, 4.258, 5.104], [5.231, 5.897, 5.326], [8.944, 7.967, 9.313], [9.6, 5.184, 16.212], [0.892, 1.212, 8.855], [1.892, 6.64, 8.896], [5.476, 7.496, 11.452], [0.597, 1.958, 13.062], [6.396, 6.218, 6.47], [2.845, 9.01, 12.098], [6.425, 4.864, 7.408], [9.197, 1.808, 7.496], [0.778, 2.87, 14.402], [5.918, 7.503, 7.326], [6.14, 3.351, 6.83], [2.119, 2.193, 6.781], [5.834, 2.175, 7.9], [2.785, 2.814, 9.459], [3.899, 4.96, 5.754], [4.262, 8.253, 12.141], [10.445, 3.09, 5.523], [4.702, 3.563, 6.081], [1.908, 8.428, 13.285], [5.183, 1.823, 12.674], [1.266, 4.424, 10.981], [1.683, 2.082, 11.871], [5.275, 5.884, 11.663], [6.238, 1.388, 11.496], [7.268, 2.64, 11.202], [9.091, 0.888, 10.184], [7.493, 2.953, 5.948], [2.781, 6.113, 12.218], [8.496, 7.409, 10.753], [10.441, 8.639, 9.366], [3.572, 1.361, 14.777], [9.209, 6.753, 8.314], [0.376, 6.528, 6.496], [5.028, 0.92, 8.565], [8.978, 8.269, 13.315], [9.854, 1.72, 8.979], [5.696, 10.062, 8.065], [9.309, 6.097, 6.866], [1.32, 4.409, 7.477], [1.203, 5.698, 11.968], [7.288, 10.213, 22.078], [5.47, 8.823, 20.211], [2.034, 2.477, 23.844], [5.538, 3.849, 22.368], [8.625, 2.571, 15.351], [9.07, 8.816, 20.283], [3.79, 6.432, 23.471], [2.061, 8.86, 20.128], [2.038, 3.847, 22.37], [1.949, 10.117, 18.396], [9.037, 9.099, 22.371], [5.704, 10.471, 16.554], [5.54, 5.287, 23.894], [7.293, 2.236, 19.811], [0.325, 7.509, 19.8], [7.286, 7.687, 21.887], [0.29, 6.434, 23.471], [0.285, 7.686, 21.886], [9.037, 7.728, 23.844], [3.714, 6.015, 18.189], [3.906, 9.782, 15.934], [5.539, 0.037, 23.894], [2.091, 4.852, 18.633], [1.867, 10.125, 16.294], [8.907, 10.198, 15.428], [9.0, 3.613, 20.201], [2.035, 7.727, 23.846], [1.899, 5.05, 16.265], [2.037, 9.098, 22.372], [7.289, 6.434, 23.47], [3.782, 7.686, 21.888], [7.38, 0.858, 18.243], [0.288, 1.184, 23.469], [0.288, 10.212, 22.08], [0.227, 2.239, 19.737], [7.322, 8.844, 18.374], [3.461, 3.41, 18.081], [2.019, 6.322, 20.055], [0.284, 2.435, 21.884], [0.429, 6.195, 18.067], [9.06, 1.037, 20.092], [9.001, 4.848, 18.442], [7.273, 7.348, 19.738], [9.038, 0.037, 23.894], [3.781, 2.435, 21.885], [5.577, 10.11, 18.584], [0.289, 4.963, 22.081], [2.038, 0.036, 23.895], [2.063, 3.576, 20.251], [5.535, 2.479, 23.84], [7.503, 3.412, 18.137], [3.82, 7.435, 19.687], [2.04, 5.286, 23.896], [3.788, 1.185, 23.469], [9.035, 2.479, 23.84], [3.788, 4.962, 22.081], [5.535, 7.728, 23.842], [9.038, 3.849, 22.368], [5.517, 3.543, 20.093], [7.288, 1.185, 23.467], [3.787, 10.211, 22.081], [5.534, 1.07, 19.979], [5.456, 3.618, 16.315], [5.537, 9.099, 22.37], [3.743, 2.169, 19.7], [7.283, 2.438, 21.884], [9.131, 6.296, 19.896], [8.998, 10.064, 18.681], [9.039, 5.287, 23.894], [0.192, 8.895, 18.308], [7.289, 4.964, 22.078], [1.91, 1.082, 19.839], [5.544, 4.809, 18.288], [10.266, 1.344, 15.802], [0.652, 5.498, 13.443], [9.364, 4.309, 14.155], [3.812, 8.848, 18.071], [8.337, 5.686, 12.86], [2.635, 6.672, 14.522], [0.799, 7.262, 15.621], [5.536, 6.344, 19.938], [7.306, 9.647, 13.868], [0.142, 9.01, 14.524], [3.476, 3.409, 15.684], [7.357, 6.008, 18.137], [6.857, 2.016, 16.409], [3.932, 7.961, 15.382], [3.752, 0.771, 18.161], [0.3, 3.65, 18.289], [5.165, 10.058, 14.108], [0.038, 0.932, 17.969], [9.64, 2.543, 12.42]]}, "structure_after_r2SCAN": {"cell_angstrom": [10.5, 10.5, 29.0], "elements": "Si O O Si Si O O O O Si O O O Si O Si O Si O O O O Si O Si Si Si Si O O Si O O O Si Si Si Si O O O O Si O O O Si O O O O O O O O Si O O O O O O O O O Si O Si O Si O Si O O O Hf O O Hf O Hf Hf Hf O O Hf Hf O Hf O O O Hf O Hf O O O O O Hf Hf O O Hf O Hf O O O O O O Hf Hf O O Hf O O O O O Hf O Hf O O O Hf O Hf O O O Hf Hf O O Hf O O O O Tm Tm O Y O O Tm O O Tm Y Y O Y O O O O O O", "tags": "01111010111010101101110001110011001101001000010100111111110111100010000121221121212121122221121111212221221111211112212212112222221221121211212111111111111111111111", "positions_angstrom": [[6.169, 8.598, 8.486], [2.232, 8.871, 10.442], [9.572, 3.175, 9.722], [8.21, 7.386, 12.359], [8.805, 2.388, 10.944], [3.147, 6.063, 6.726], [3.694, 3.856, 11.5], [7.966, 6.501, 5.983], [5.586, 8.029, 9.891], [0.479, 6.009, 16.204], [7.104, 0.394, 12.32], [3.481, 0.656, 8.146], [3.967, 5.046, 13.884], [1.668, 5.991, 7.417], [6.638, 7.998, 12.456], [1.436, 3.488, 6.117], [3.113, 0.2, 12.119], [4.106, 0.867, 13.22], [7.749, 8.847, 8.677], [0.258, 0.682, 13.65], [5.381, 1.016, 10.163], [0.501, 6.993, 11.036], [9.06, 3.06, 6.463], [9.16, 4.525, 7.107], [2.323, 1.757, 8.334], [2.319, 3.328, 10.856], [4.033, 5.205, 12.286], [1.178, 7.824, 9.825], [2.502, 4.258, 5.104], [5.231, 5.897, 5.326], [8.956, 7.998, 9.296], [9.569, 5.268, 15.969], [0.892, 1.212, 8.855], [1.892, 6.64, 8.896], [5.419, 7.591, 11.431], [0.563, 2.094, 12.987], [6.396, 6.218, 6.47], [2.77, 9.126, 11.958], [6.425, 4.864, 7.408], [9.197, 1.808, 7.496], [0.838, 3.043, 14.274], [5.918, 7.503, 7.326], [6.14, 3.351, 6.83], [2.119, 2.193, 6.781], [5.834, 2.175, 7.9], [2.799, 2.858, 9.395], [3.899, 4.96, 5.754], [4.162, 8.316, 12.062], [10.445, 3.09, 5.523], [4.702, 3.563, 6.081], [1.829, 8.599, 13.158], [5.09, 1.971, 12.563], [1.227, 4.51, 10.809], [1.63, 2.194, 11.782], [5.269, 5.978, 11.594], [6.222, 1.458, 11.495], [7.24, 2.699, 11.135], [9.078, 0.92, 10.194], [7.493, 2.953, 5.948], [2.736, 6.202, 12.051], [8.512, 7.591, 10.783], [10.437, 8.695, 9.236], [3.43, 1.465, 14.561], [9.209, 6.753, 8.314], [0.376, 6.528, 6.496], [5.028, 0.92, 8.565], [8.855, 8.454, 13.413], [9.854, 1.72, 8.979], [5.696, 10.062, 8.065], [9.309, 6.097, 6.866], [1.32, 4.409, 7.477], [1.163, 5.77, 11.816], [7.304, 10.322, 21.749], [5.516, 8.945, 19.884], [2.05, 2.587, 23.514], [5.555, 3.958, 22.039], [8.618, 2.645, 15.111], [9.073, 8.922, 19.898], [3.806, 6.542, 23.142], [2.079, 8.963, 19.826], [2.054, 3.957, 22.041], [1.971, 10.207, 18.151], [9.054, 9.209, 22.042], [5.854, 10.462, 16.086], [5.557, 5.397, 23.565], [7.322, 2.31, 19.497], [0.31, 7.616, 19.494], [7.303, 7.797, 21.558], [0.306, 6.544, 23.142], [0.301, 7.796, 21.557], [9.054, 7.838, 23.515], [3.717, 6.111, 17.888], [3.885, 9.865, 15.708], [5.556, 0.147, 23.564], [2.099, 4.964, 18.334], [1.869, 10.16, 16.034], [9.111, 10.31, 15.866], [9.039, 3.703, 19.884], [2.051, 7.837, 23.517], [1.875, 5.159, 16.03], [2.053, 9.208, 22.043], [7.306, 6.543, 23.141], [3.799, 7.796, 21.558], [7.333, 0.957, 17.928], [0.304, 1.294, 23.139], [0.304, 10.321, 21.751], [0.278, 2.321, 19.441], [7.334, 8.923, 17.993], [3.448, 3.505, 17.768], [2.031, 6.436, 19.746], [0.3, 2.545, 21.555], [0.387, 6.235, 17.824], [9.078, 1.142, 19.662], [9.004, 4.941, 18.178], [7.312, 7.476, 19.415], [9.054, 0.147, 23.565], [3.798, 2.545, 21.556], [5.629, 10.196, 18.264], [0.306, 5.073, 21.752], [2.055, 0.146, 23.566], [2.054, 3.689, 19.927], [5.552, 2.588, 23.51], [7.498, 3.514, 17.836], [3.838, 7.529, 19.379], [2.057, 5.395, 23.567], [3.805, 1.294, 23.14], [9.051, 2.588, 23.511], [3.804, 5.072, 21.752], [5.552, 7.838, 23.513], [9.054, 3.959, 22.039], [5.518, 3.647, 19.77], [7.305, 1.295, 23.138], [3.804, 10.321, 21.752], [5.547, 1.154, 19.672], [5.435, 3.709, 16.018], [5.554, 9.209, 22.041], [3.796, 2.265, 19.38], [7.3, 2.548, 21.555], [9.132, 6.384, 19.629], [9.028, 10.15, 18.176], [9.055, 5.397, 23.565], [0.252, 8.954, 17.976], [7.305, 5.074, 21.749], [2.025, 1.184, 19.574], [5.571, 4.929, 17.98], [10.358, 1.64, 15.763], [0.599, 5.556, 13.275], [9.29, 4.433, 13.96], [3.856, 8.951, 17.786], [8.238, 5.872, 12.808], [2.606, 6.819, 14.34], [0.766, 7.352, 15.42], [5.564, 6.465, 19.606], [7.021, 9.676, 13.999], [0.125, 9.216, 14.575], [3.43, 3.506, 15.46], [7.398, 6.116, 17.826], [6.843, 2.15, 16.128], [3.986, 8.032, 15.187], [3.849, 0.87, 17.744], [0.289, 3.652, 17.896], [4.936, 10.116, 13.803], [0.244, 0.997, 17.795], [9.617, 2.681, 12.335]]}, "notes_on_the_results": {"known_limit": "Where our DFT code holds a lanthanide's 4f shell in the core, it uses pslibrary's PAW files with an added f projector. That projector was set by agreement with VASP, so a repeat in VASP isn't wholly independent. "}, "run_times": ["melt and quench of 2 cells with the learned potential PET-MAD, 64 runs (164 atoms): 2,358 to 5,002 s each on 4 vCPUs (AMD EPYC, Intel Xeon).", "r²SCAN relaxation in our DFT code, 128 runs (164 atoms): 153 to 1,364 s each on 16 vCPUs (AMD EPYC, Intel Xeon).", "HSE06 single point in our DFT code, 4 runs (164 atoms): 832 to 1,126 s each on 16 vCPUs (AMD EPYC, Intel Xeon)."]}